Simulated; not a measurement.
{"formula": "C7H8BrNO", "space_group": "P-1", "property": "refractive index and optical absorption", "method": {"name": "r²SCAN+rVV10 by independent particles, moved to HSE06's gap, without excitons, local fields, phonons or spin–orbit coupling", "program": "dft", "known_error": "In our tests on three crystals of molecules or rare-gas atoms the refractive index was 6 to 9% too high, partly because their relaxed cells are denser than the measured ones."}, "notes": ["Local fields, which are strong in a molecule or a molecular ion, would lower the index most along its bonds, and can halve the birefringence, though they hardly changed a carbonate's.", "The onsets rest on HSE06's gap, which is too narrow in such crystals, and leave out excitons, which lower a real edge and so take back much of that error, or reverse it. In our two tests, that gap lay 0.3 and 0.4 eV above the measured edge of absorption.", "The remaining notes are on the crystal's structure and ground state.", "In a crystal of molecules, the gap in r²SCAN+rVV10 was typically 35 to 45% narrower than by G₀W₀ in our tests."], "structure": {"cell": {"a": 7.626, "b": 8.921, "c": 11.355, "alpha": 75.5, "beta": 79.59, "gamma": 90.02}, "sites": [["C", "2i", 0.0226, 0.3221, 0.145], ["C", "2i", 0.0487, 0.1672, 0.1468], ["C", "2i", 0.0973, 0.9393, 0.8021], ["C", "2i", 0.1469, 0.6371, 0.8115], ["C", "2i", 0.195, 0.6983, 0.3894], ["C", "2i", 0.2239, 0.1171, 0.0905], ["C", "2i", 0.2431, 0.5571, 0.4555], ["C", "2i", 0.2656, 0.8857, 0.7642], ["C", "2i", 0.2851, 0.6443, 0.2019], ["C", "2i", 0.3052, 0.6988, 0.0645], ["C", "2i", 0.3171, 0.4533, 0.3898], ["C", "2i", 0.3416, 0.4996, 0.2599], ["C", "2i", 0.3672, 0.2973, 0.4557], ["C", "2i", 0.4273, 0.9926, 0.7148], ["H", "2i", 0.0355, 0.8701, 0.2147], ["H", "2i", 0.1322, 0.4074, 0.1083], ["H", "2i", 0.1743, 0.7065, 0.0374], ["H", "2i", 0.2094, 0.0815, 0.0069], ["H", "2i", 0.2223, 0.5274, 0.5556], ["H", "2i", 0.2698, 0.0175, 0.1531], ["H", "2i", 0.3242, 0.2121, 0.0651], ["H", "2i", 0.3116, 0.2067, 0.4217], ["H", "2i", 0.3167, 0.2753, 0.5549], ["H", "2i", 0.3691, 0.8152, 0.032], ["H", "2i", 0.3844, 0.6213, 0.0185], ["H", "2i", 0.4405, 0.0394, 0.6148], ["H", "2i", 0.4206, 0.0909, 0.7562], ["H", "2i", 0.4533, 0.0701, 0.269], ["H", "2i", 0.5121, 0.2875, 0.4404], ["H", "2i", 0.5132, 0.3463, 0.2211], ["O", "2i", 0.0856, 0.0927, 0.7932], ["O", "2i", 0.4123, 0.406, 0.1889], ["N", "2i", 0.2102, 0.7412, 0.2684], ["N", "2i", 0.2872, 0.7347, 0.7706], ["Br", "2i", 0.1055, 0.846, 0.479], ["Br", "2i", 0.1861, 0.4254, 0.8114]], "relaxed_in": "r²SCAN+rVV10", "starting_structure": "a measured one from the Crystallography Open Database"}, "values": {"refractive_index_at_long_wavelengths": 1.76, "electronic_permittivity": 3.1, "refractive_index_at_589_nm": 1.81, "refractive_index_at_589_nm_by_polarisation": {"at 31° from a": 1.66, "at 46° from c": 1.77, "at 22° from b": 1.97}, "birefringence_at_long_wavelengths": 0.284, "birefringence_at_589_nm": 0.315, "abbe_number": 23, "onset_of_direct_absorption_at_1_per_μm_eV": 4.4, "onset_above_band_gap_eV": 0.05, "onset_of_direct_absorption_at_10_per_μm_eV": 4.47, "direct_absorption_at_589_nm_per_μm": 0, "efficiency_of_an_ideal_solar_cell_0.5_μm_thick_by_direct_absorption_percent": 0.0}, "ground_state": {"method": "r²SCAN+rVV10", "program": "dft", "energy_above_hull_meV_per_atom": 240, "magnetic_order": "none"}, "notes_on_the_results": {"notes": ["Every transition is moved up by 0.82 eV, which makes the least direct gap 4.40 eV, as in HSE06. The band gap in HSE06 is 4.35 eV, and without phonons nothing is absorbed between the two.", "The transition across r²SCAN+rVV10's least direct gap, at Γ, is weak: its Kane energy 2|p|²/m is 0.57 eV, as a mean over polarisations. That is summed over the 2 transitions within about 0.03 eV of the lowest. The first transition at that point whose mean Kane energy is 1 eV or more lies 1.01 eV higher. But absorption is strong just above that gap, so the transition across the least direct gap doesn't describe the edge.", "Some polarisation reaches 1 per μm at 4.40 eV, and at 4.50 eV all of them do, a spread of 0.11 eV. The first polarisation lies at 33° from c and the last at 38° from a, 82° apart.", "Up to 11 eV, the mean ε₂, smoothed by 0.1 eV, has 5 peaks, of which the lowest in energy and the most prominent are 3.4 at 4.7 eV, 4.7 at 5.5 eV, 2.6 at 6.7 eV and 2.1 at 8.9 eV.", "The remaining notes are on the crystal's structure and ground state.", "Its volume ends 6% smaller than in the measured structure from which it began. The calculation leaves out thermal and zero-point expansion."]}, "run_times": {"this_property": ["HSE06 single point with band energies (72 atoms, 12 k-points, bands at 6 k-points): 52 s on 32 vCPUs (Intel Xeon).", "r²SCAN+rVV10 single point with independent-particle optics (72 atoms, 30 k-points, 284 bands, k·p interpolation between the k-points): 98 s on 16 vCPUs (Intel Xeon).", "r²SCAN+rVV10 single point with independent-particle optics (72 atoms, 30 k-points, 1 k-point for the optics, 110 empty bands): 57 s on 16 vCPUs (Intel Xeon).", "Together these used 69 vCPU-minutes."]}}